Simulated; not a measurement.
{"formula": "SrInSn4", "space_group": "F-43m", "property": "relaxed structure and formation energy", "method": {"name": "r²SCAN", "program": "dft", "known_error": "On alloys and other crystals with few anions or none in our tests, it missed measured formation enthalpies by 0.05 eV per atom and volumes by 1.5% on average. Its competing phases and elements may have used any of our builds. Put on one zero, their energies agreed within 0.13 meV per atom in nine of ten, but about one magnetic run in fifty ended in another state."}, "notes": ["A learned potential took the relaxation's first steps, and DFT finished it. No distortion of lower symmetry was looked for, except any that an order of spins or orbitals brings, so the crystal may be unstable against one.", "The values with spin–orbit coupling rest on a further run, with no atom moved. All the others leave it out.", "The hull is built from a list of measured and predicted phases of these elements, in the same method. Most of those were relaxed by a learned potential and then loosely by DFT, which in a few left the potential's cell as it was.", "The states at the Fermi level are averaged over about 0.1 eV.", "The formation energy is relative to fcc Sr (ferromagnetic in r²SCAN, unlike the real metal; the moments lower that metal by about 8 meV per Sr atom), tetragonal In and grey Sn.", "r²SCAN puts grey tin, the reference for Sn, about 0.1 eV per atom too far below white tin, the metal (against the real difference in Mehl et al., arXiv:2010.07168). So a metal's formation energy can be about 0.1 eV too high for each Sn atom, as our fit to measured intermetallics also finds, with a wide scatter. That changes its energy above the hull only where elemental Sn is a competing phase."], "values": {"formation_energy_eV_per_atom": -0.169, "energy_above_hull_meV_per_atom": 147, "cohesive_energy_eV_per_atom": 3.04, "band_gap_eV": 0.0, "states_at_fermi_level_per_eV_per_atom": 0.5, "unenhanced_sommerfeld_coefficient_mJ_per_K2_per_mol_of_atoms": 1.18, "density_g_per_cm3": 6.36, "volume_Å3_per_atom": 29.46, "magnetic_order": "none", "formation_energy_with_spin_orbit_eV_per_atom": -0.166, "band_gap_with_spin_orbit_eV": 0.0, "states_at_fermi_level_with_spin_orbit_per_eV_per_atom": 0.52, "dimensions_of_bonding": 3, "is_polar": false, "nearest_neighbours_Å": {"Sn–Sn": 3.13, "Sr–Sn": 3.69, "In–Sn": 3.7}, "neighbours": {"Sr": "12 Sn at 3.69 Å and 4 In at 3.86 Å", "In": "12 Sn at 3.70 Å and 4 Sr at 3.86 Å", "Sn": "6 Sn (3 at 3.13 and 3 at 3.17 Å), 3 Sr at 3.69 Å and 3 In at 3.70 Å"}, "lowest_mixture_of_other_formulas": [{"formula": "SrInSn", "space_group": "P6_3/mmc", "share_of_atoms": 0.5, "formation_energy_eV_per_atom": -0.633, "structure_is_by_analogy": true}, {"formula": "Sn", "share_of_atoms": 0.5}], "energy_above_that_mixture_meV_per_atom": 147}, "structure": {"cell": {"a": 8.909}, "sites": [["Sr", "4a", 0, 0, 0], ["In", "4c", 0.25, 0.25, 0.25], ["Sn", "16e", 0.6258, 0.6258, 0.6258]], "relaxed_in": "r²SCAN", "before_relaxation": {"source": "a calculated one from the Alexandria database", "space_group": "F-43m", "cell": {"a": 8.939}, "sites": [["Sr", "4a", 0, 0, 0], ["In", "4c", 0.25, 0.25, 0.25], ["Sn", "16e", 0.6247, 0.6247, 0.6247]]}}, "notes_on_the_results": {"notes": ["Another structure of this formula, one from Alexandria in space group Immm, lies 101 meV per atom below the crystal. That structure has a formation energy of −0.270 eV per atom and 29.5 Å³ per atom, and is listed with 6 atoms in its primitive cell. On its own mesh of k-points, that structure's gap is zero in r²SCAN.", "No moments survive from a start with parallel spins."]}, "run_times": {"relaxation_and_ground_state": ["The learned potential PET-MAD, first guess at the structure, which DFT may not use (6 atoms): 10 s on 4 vCPUs (Intel Xeon).", "r²SCAN single point, 3 runs (6 atoms): from 7 s (6×6×6 k-mesh, light settings) to 19 s (4×4×4 k-mesh, spin-polarised) on 4 vCPUs (Intel Xeon), summing to 37 s.", "r²SCAN relaxation, 2 runs (6 atoms): 15 s (6×6×6 k-mesh, 5 steps) and 20 s (8×8×8 k-mesh, 4 steps) on 4 vCPUs (Intel Xeon).", "r²SCAN single point with band energies (6 atoms, 7×7×7 k-mesh, bands at 68 k-points): 21 s on 4 vCPUs (Intel Xeon).", "r²SCAN single point with density of states (6 atoms, 5×5×5 k-mesh, 10×10×10 k-mesh for the density of states): 15 s on 4 vCPUs (Intel Xeon).", "r²SCAN+SOC single point with density of states (6 atoms, 5×5×5 k-mesh, 10×10×10 k-mesh for the density of states): 15 s on 16 vCPUs (Intel Xeon).", "Together these used 12 vCPU-minutes."]}}